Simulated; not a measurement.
{"formula": "Tl2ThBr4Cl2", "space_group": "C2/m", "property": "Bader charges", "method": {"name": "r²SCAN+rVV10, with Bader's analysis of the density", "program": "our DFT code", "known_error": "In our tests on over 100 crystals, our DFT code's and VASP's mean charges of an element differed by 0.01 e in the median, and by about 0.3 e at most, in perchlorates, where our DFT code's match a calculation with all the electrons."}, "notes": ["A Bader charge is not an oxidation state: in a salt it's usually smaller, and in an alloy it also counts how the atoms share the space.", "Our own script averages the atoms' charges, and gives any maximum of the density on a bond between two like atoms of a non-metal or metalloid to those atoms.", "The values leave out spin–orbit coupling.", "The remaining notes are on the crystal's structure and ground state.", "Without spin–orbit coupling, the gap in r²SCAN+rVV10 of a halide of Tl or Pb is typically about 10% too narrow.", "With spin–orbit coupling a gap in r²SCAN+rVV10 is usually too narrow, so it needn't be nearer the real one than the gap without."], "caution": "The crystal's structure or ground state is in some doubt; see the notes after the results.", "values": {"mean_charges_e": {"Tl": 0.75, "Th": 2.49, "Br": -0.65, "Cl": -0.7}, "mean_basin_volumes_Å3": {"Tl": 33.4, "Th": 20.4, "Br": 37.2, "Cl": 32.6}}, "structure": {"cell": {"a": 12.911, "b": 7.608, "c": 7.773, "beta": 127.88}, "sites": [["Tl", "4i", 0.2402, 0, 0.745], ["Th", "2a", 0, 0, 0], ["Br", "8j", 0.0487, 0.2584, 0.793], ["Cl", "4i", 0.2524, 0, 0.3416]], "relaxed_in": "r²SCAN+rVV10", "starting_structure": "a calculated one from the Alexandria database"}, "ground_state": {"method": "r²SCAN+rVV10", "program": "our DFT code", "energy_above_hull_meV_per_atom": 43, "magnetic_order": "none"}, "notes_on_the_results": {"notes": ["The remaining notes are on the crystal's structure and ground state.", "The crystal's relaxation moved far from the starting structure."]}, "run_times": {"this_property": ["Our DFT code, r²SCAN+rVV10 single point with Bader charges (9 atoms, 5×5×5 k-mesh): 28 s on 4 vCPUs (Intel Xeon)."]}}